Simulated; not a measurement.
{"formula": "TaFe2", "space_group": "P6_3/mmc", "property": "dilute substitutional solute", "of": {"solute": "Sn"}, "method": {"name": "r²SCAN supercell, relaxed in a fixed cell and corrected for its strain", "program": "dft", "known_error": "In pure non-magnetic metals, plain r²SCAN missed 22 measured heats of solution by 0.13 eV on average and up to 0.5, 32 changes of volume by 0.6 Å³ and up to 3.8, with transition metals' the worst, and 18 bindings with a vacancy by 0.07 eV and up to 0.2, and all three heats at saturation were 0.3 to 0.7 eV too high; no compound was checked; no magnet was checked in this functional."}, "notes": ["One atom of Sn took the place of one of Ta or Fe in a ferromagnetic supercell of 48 atoms that repeats every 9.3 Å, and the atoms were relaxed in the fixed cell. Each of three unlike sites was calculated.", "An element's sites are numbered in the order in which the structure lists them.", "The values leave out spin–orbit coupling.", "The remaining notes are on the crystal's structure and ground state.", "r²SCAN can give a metal moments that are too large, or that the real one lacks, and can choose the wrong order."], "values": {"replaces": "Ta", "heat_of_solution_from_its_element_eV": 0.11, "chemical_potential_of_the_replaced_atom_for_that_heat_from_its_element_eV": -0.25, "heat_of_solution_at_saturation_eV": 0.12, "change_of_volume_Å3_per_solute_atom": 1.2}, "structure": {"cell": {"a": 4.863, "c": 7.907}, "sites": [["Ta", "4f", "1/3", "2/3", 0.0578], ["Fe", "2a", 0, 0, 0], ["Fe", "6h", 0.8307, 0.6614, 0.25]], "relaxed_in": "r²SCAN", "starting_structure": "a calculated one from the Materials Project"}, "ground_state": {"method": "r²SCAN", "program": "dft", "energy_above_hull_meV_per_atom": 0, "magnetic_order": "ferromagnetic"}, "notes_on_the_results": {"notes": ["Its heat of solution on Ta is 0.11 eV, counted from grey Sn (space group Fd-3m). That is for the growth of the host that favours the solute most, with a chemical potential, counted from the element at 0 K, of −0.25 eV for Ta, in equilibrium with elemental Fe. The heat would be 0.64 eV on Fe1 and 0.79 eV on Fe2, in the growth that favours each. So those differences needn't be site preferences. The Sn prefers the site of Ta to that of Fe1 by 0.58 eV where the host is grown poorest in Ta, and the site of Ta to that of Fe1 by 0.42 eV where it is poorest in Fe. At saturation the heat on Ta is 0.12 eV, with chemical potentials, counted from the elements at 0 K, of 0.00 eV for Sn and −0.24 eV for Ta, in equilibrium with elemental Sn and solid TaFe₅ from Alexandria. That heat depends on how stable solid TaFe₅ really is, for which only a predicted structure was used. The higher the heat at saturation, the less dissolves. r²SCAN puts grey tin about 0.1 eV too low beside the metal, which raises a heat that is counted from it.", "With the Sn on Ta, relaxing moves the nearest atoms: 12 Fe by 0.02 Å outwards; 4 Ta by 0.01 Å outwards. The Sn ends 0.05 Å off the site, and as nearest neighbours has 12 Fe at 2.86 Å and 4 Ta at 2.98 Å. By the cell's stress and the host's bulk modulus, each atom of Sn would swell the crystal by 1.2 Å³, or 9% of a mean atom's volume. The Sn has next to no moment. It changes the crystal's net moment by −0.75 μB.", "On Fe1 the Sn would change the volume by +8.2 Å³, and has 6 Fe at 2.54 Å and 6 Ta at 2.90 Å. On Fe2 it would change the volume by +9.2 Å³, and has 6 Fe at 2.50 to 2.56 Å and 6 Ta at 2.89 to 2.92 Å.", "No site between the atoms was calculated. Each cell was relaxed again after the Sn had been pushed 0.3 Å off its place, so that no symmetry could hold it. That gained no more than 0.02 eV. A lower form may still have been missed. Zero-point motion and the entropy of vibrations are left out."]}, "run_times": {"this_property": ["Choice of a supercell: 2 s on 16 vCPUs (Intel Xeon).", "r²SCAN single point (12 atoms, 960 k-points, spin-polarised): 3.5 min on 16 vCPUs (Intel Xeon).", "r²SCAN single point, 5 runs (spin-polarised): from 2.0 min (12 atoms, 960 k-points) to 6.1 min (48 atoms, 240 k-points) on 16 vCPUs, summing to 20 min.", "r²SCAN relaxation in a fixed cell, 9 runs (48 atoms, 3×3×3 k-mesh, spin-polarised): from 61 s to 4.2 min (both of those: 5 steps) on 16 vCPUs, summing to 17 min.", "Together these used 11 vCPU-hours.", "Its runs, timed or not, include those on the perfect crystal, but not any shared ones behind its elements' energies and its competing phases."]}}